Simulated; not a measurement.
{"formula": "ZrTi2SnC", "space_group": "P4/mmm", "property": "orbital make-up of the electronic states", "method": {"name": "r²SCAN, with Löwdin's projections of the states", "program": "our DFT code", "known_error": "In our tests on 61 crystals, our DFT code and VASP agreed within 0.05 eV on a centre and 1 point on a share nine times in ten, but another choice of orbitals often changes a share by 10 to 60% of itself, and typically moves a centre by 0.1 eV, or by 0.3 for an early metal's d and 0.7 for a metal's p."}, "notes": ["Our DFT code projects the states on free atoms' orbitals, made orthogonal by Löwdin's method, and our own script averages over energy, so counts and shares are approximate.", "A shell's centre is the mean energy of the middle 80% of its filled states, over all its element's atoms, and its marks are the means around their 10% and 90% points. Its count includes its share of the bonds, so a formally empty shell has one too.", "Energies are from the Fermi level, and states are counted down to −17 eV. A shell may have gaps between its marks, so its centre is a mean and needn't be a level. Weight in a distant band can pull a mark far out, and the centre too.", "Densities of states are of both spins, and are converged to about 5%, except beside narrow peaks and in dips. Those at the Fermi level are averaged over about 0.1 eV, so beside a steep edge they take in its tail.", "The rest of the states lies in shells that aren't named, such as most elements' outer s, or in no orbital, as between the atoms. Most metals' empty p shells aren't projected on, so their neighbours' counts and shares take in part of that weight.", "These states are calculated without spin–orbit coupling, which would split Sn 5p."], "caution": "The crystal's structure or ground state is in some doubt; see the notes after the results.", "values": {"filled_shells": {"Zr 4d": {"electrons_per_atom": 3.2, "centre_eV": -2.65, "lower_mark_eV": null, "upper_mark_eV": -0.4}, "Ti 3d": {"electrons_per_atom": 2.8, "centre_eV": -2.11, "lower_mark_eV": -5.8, "upper_mark_eV": -0.4}, "Sn 5s": {"electrons_per_atom": 1.3, "centre_eV": -8.5, "lower_mark_eV": -9.0, "upper_mark_eV": -7.0}, "Sn 5p": {"electrons_per_atom": 3.1, "centre_eV": -3.26, "lower_mark_eV": -5.0, "upper_mark_eV": -2.4}, "C 2p": {"electrons_per_atom": 3.4, "centre_eV": -3.75, "lower_mark_eV": -5.2, "upper_mark_eV": -2.6}}, "states_at_the_fermi_level_per_eV_per_atom": 0.36, "mean_states_per_eV_per_atom_in_ranges_from_the_fermi_level": {"−1.5 to 0 eV": 0.52, "−0.3 to 0 eV": 0.45, "0 to 0.3 eV": 0.68, "0 to 1.5 eV": 0.89}, "shares_at_the_fermi_level_percent": {"Ti 3d": 66, "Zr 4d": 20, "Sn 5p": 4, "C 2p": 3, "the rest": 7}, "states_at_the_fermi_level_per_eV_per_atom_of_its_element": {"Zr 4d": 0.36, "Ti 3d": 0.6, "Sn 5s": 0.004, "Sn 5p": 0.065, "C 2p": 0.054}}, "structure": {"cell": {"a": 4.223, "c": 4.64}, "sites": [["Zr", "1a", 0, 0, 0], ["Ti", "2e", 0, 0.5, 0.5], ["Sn", "1c", 0.5, 0.5, 0], ["C", "1b", 0, 0, 0.5]], "relaxed_in": "r²SCAN", "starting_structure": "a calculated one from the Alexandria database"}, "ground_state": {"method": "r²SCAN", "program": "our DFT code", "energy_above_hull_meV_per_atom": 97, "magnetic_order": "antiferromagnetic"}, "notes_on_the_results": {"notes": ["Part of Zr 4d lies far down, among the s bands, which pull its lower mark down to −7.0 eV, so that isn't given as a value.", "Within 1.5 eV of the Fermi level the density of states, per eV and atom and averaged over about 0.1 eV, is highest (1.18) at +0.75 eV. Within 1.5 eV of the Fermi level it is lowest (0.16) at the lower end of that range.", "The remaining notes are on the crystal's structure and ground state.", "Only some starts reach its moments, and DFT often gives such a metal moments that the real one lacks, so this one's may not be real."]}, "run_times": {"this_property": ["Our DFT code, r²SCAN single point with density of states (10 atoms, 288 k-points, 1,694-point k-mesh for the density of states, spin-polarised): 57 s on 16 vCPUs (AMD EPYC)."]}}